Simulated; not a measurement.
{"formula": "Ba2ZnO3", "space_group": "C2/c", "property": "point defect", "of": {"defect": "La on Ba's site", "site": ["Ba", "8f", 0.2409, 0.1037, 0.925]}, "method": {"name": "DD-RSH-CAM supercell at one k-point, with the atoms held where r²SCAN left them after a search in PBEsol, and corrected for its size", "program": "VASP 6.6.1, with our DFT code for the band gap and the permittivities, and pydefect 0.10.1 for the correction", "known_error": "Seventeen donors' levels were 0.19 eV from measured ones on average, but the six deeper than 0.1 eV were 0.4 off and the worst 1.7."}, "notes": ["Where La has a partly filled d or f shell, its levels are less sure, since its structures and spins are r²SCAN's, and a hybrid too can misplace such a shell.", "This La has its usual valence at a charge of +1, so at −1 the last electrons may be trapped on the host's atoms beside it. Only the nearest neighbours are listed, so longer bonds may be left out.", "In our tests on nine oxides of Zn, Cd or main-group metals, DD-RSH-CAM's gap was always wider than the measured one, by 0.7 eV on average. So this gap may be too wide, and levels may lie nearer one edge or both than is given.", "The remaining notes are on the crystal's structure and ground state.", "The gap in r²SCAN is typically 20 to 30% too narrow, by our tests."], "caution": "Some of these results are doubtful; see the notes after them.", "structure": {"cell": {"a": 5.849, "b": 11.374, "c": 12.585, "beta": 93.29}, "sites": [["Ba", "8f", 0.2336, 0.2051, 0.3474], ["Ba", "8f", 0.2409, 0.1037, 0.925], ["Zn", "8f", 0.2294, 0.4983, 0.8362], ["O", "4e", 0, 0.003, 0.25], ["O", "4e", 0, 0.4063, 0.25], ["O", "8f", 0.1818, 0.3297, 0.8669], ["O", "8f", 0.2271, 0.0985, 0.5352]], "relaxed_in": "r²SCAN", "starting_structure": "a measured one from the Crystallography Open Database"}, "values": {"host_band_gap_eV": 5.8, "stable_charges": null, "transition_levels": [{"charges": "+1/-1", "above_valence_band_eV": null, "below_conduction_band_eV": null}]}, "ground_state": {"method": "r²SCAN", "program": "our DFT code", "energy_above_hull_meV_per_atom": 0, "magnetic_order": "none"}, "notes_on_the_results": {"notes": ["Charges from +1 to −1 were calculated, in a supercell of 72 atoms whose images lie 10.5 Å apart. There, at one mean-value k-point, away from Γ, VASP relaxed ten defect structures with PBEsol, and then, with r²SCAN, the best at each charge that the defect held. A relaxation stops, often at its first step in the second functional, once it is predicted to gain under 4 meV more in the first or 8 meV in the second, and that gain is counted. One that runs out of steps may have up to 50 meV left. The size correction (after Kumagai and Oba) uses a static permittivity of 17 to 22 by axis. Of two sites it is on the one that is lowest at a charge of +1, by 0.20 eV in PBEsol. Its other charges were started only there, and on another site its levels may differ.", "VASP then ran DD-RSH-CAM on two of the defect's structures and on the perfect cell, with the atoms held. Those are the states that were stable in r²SCAN or might become so, and the hybrid hasn't tested any other charge. The valence-band top is the perfect cell's highest level, moved by r²SCAN's step from its k-point to the true top, and the gap of 5.8 eV is DD-RSH-CAM's by our DFT code. DD-RSH-CAM's share of exact exchange falls from 100% at short range to 25% at long range, which is the inverse of the crystal's electronic permittivity, and is half way between at 0.4 Å.", "As the Fermi level rises through the gap, the defect's charge seems to go from +1 to −1. (+1/−1) isn't settled: at a charge of 0, the search for a trapped electron found only one that has at most a quarter of its orbital on any one atom, and whose depth this method can't give. Such a carrier can still be a small polaron that one atom shares with its neighbours. By r²SCAN or r²SCAN+rVV10, with the self-interaction taken out, most that we examined had over two thirds of their orbital on seven atoms. Whatever that state's energy, the charges +1 and −1 cross 4.90 eV above the valence-band top and 0.90 eV below the conduction-band bottom, so the donor level is at least that deep. The charge of −1 may not be stable at all, since the state at a charge of 0 may lie lower.", "Counting from the valence-band top, the study from r²SCAN's energies, in HSE06's gap of 4.4 eV, has (+1/−1) unsettled at 3.83 eV. Not all of that study's levels are settled.", "At a charge of +1, it has 7 O at 2.46 to 3.08 Å and 1 Zn at 3.16 Å, where Ba had 7 O at 2.69 to 3.12 Å and 1 Zn at 3.22 Å. At a charge of −1, it has 7 O at 2.17 to 2.88 Å and 1 Zn at 3.15 Å, where Ba had 7 O at 2.69 to 3.12 Å and 1 Zn at 3.22 Å, and 2 O atoms have moved 0.7 to 0.9 Å towards the defect's site."]}, "run_times": {"this_property": ["Our DFT code, r²SCAN DFPT permittivity and Born charges with their ground state (24 atoms, 24 k-points, further k-points of its own for the field's response): 25 s on 16 vCPUs (AMD EPYC).", "Our DFT code, RPA@r²SCAN dielectric matrix at one q-point with its ground state (24 atoms, 3 k-points, 1,744 empty bands, 150 eV screening cutoff): 49 s on 16 vCPUs (AMD EPYC).", "Our DFT code, DD-RSH-CAM single point (24 atoms, 20 k-points): 2.1 min on 16 vCPUs (AMD EPYC).", "Our DFT code, DD-RSH-CAM's screened stand-in single point with band energies (24 atoms, 20 k-points, bands at 1 k-point): 2.2 min on 16 vCPUs (AMD EPYC).", "Our DFT code, r²SCAN single point (24 atoms, 24 k-points): 13 s on 4 vCPUs (AMD EPYC).", "Our DFT code, HSE06 single point with band energies (24 atoms, 20 k-points, bands at 1 k-point): 2.6 min on 16 vCPUs (AMD EPYC).", "Our DFT code, r²SCAN single point with band energies (24 atoms, 50 k-points, bands at 4 k-points): 10 s on 16 vCPUs (AMD EPYC).", "Our DFT code, r²SCAN DFPT Γ-point phonons, permittivity and Born charges with their ground state (24 atoms, 24 k-points, further k-points of its own for the field's response): 72 s on 16 vCPUs (AMD EPYC).", "pydefect, finite-size charge corrections, 17 runs: 2 to 4 s each on 4 vCPUs, summing to 41 s.", "Its runs, timed or not, include those on the perfect crystal, and the semilocal search for the defect's structures."]}}